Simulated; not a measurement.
{"reaction": "NbCl4(SMe) → NbCl4 + SMe", "what": "Loss of SMe from tetrachloro(methanethiolato)niobium as a radical, in the gas", "ligands": {"SMe": "methanethiolato"}, "about": "Each species is calculated as one uncharged molecule in vacuum, in its lowest form found, whatever its form in a real solid, liquid or vapour. Molecules are chosen to fill series, and some have never been made.", "series": ["Loss of X from NbCl4X as a radical, in the gas"], "method": {"program": "The DFT code, in Gaussian basis sets, with all electrons and scalar relativity (X2C).", "structures": "Shapes, conformers and spins were searched with the learned potential OrbMol-v2. The lowest few of each spin were then relaxed in PBE0-D3(BJ), which also gave the harmonic vibrations. That used x2c-TZVPPall on C and H, and the energies' basis on other atoms.", "energies": "Single points on those structures, each with a search for lower electronic states, in x2c-TZVPPall (quadruple zeta from K on) with added diffuse functions, and with no counterpoise correction. Open shells are unrestricted, and so is a singlet where that lowers it. Each species has the spin that is lowest in ωB97M-V, which is the main method. ωB97M(2) is a double hybrid. Its second-order term can fail badly for a partly filled d shell, above all in the first row.", "CCSD(T)": "On restricted Hartree–Fock orbitals, in x2c-TZVPPall, plus MP2's change on going to x2c-QZVPPall with added diffuse functions. Hf to Hg instead have cc-pwCVTZ-PP and cc-pwCVQZ-PP, with core potentials. The valence is correlated, with any shells just under it, and the rest is frozen. It isn't extrapolated to a complete basis.", "thermal_terms": "An ideal gas at 1 bar, of rigid rotors with PBE0-D3(BJ)'s unscaled harmonic vibrations. The entropy of modes under about 100 cm⁻¹ is damped by Grimme's formula. Only one conformer counts, so entropies and free energies of floppy molecules are rough. All the methods share these terms, and the spin–orbit shift.", "charges_and_bond_orders": "Intrinsic charges and spin populations come from the DFT code's own form of intrinsic atomic orbitals, and bond orders are Wiberg–Mayer indices in similar orbitals.", "spin_orbit_coupling": "Its shift is that of self-consistent two-component PBE0, in a triple-zeta basis with spin–orbit core potentials on heavy atoms. A light degenerate radical has its first-order lowering instead, and a free F, Cl or Br atom has its hydride's shift plus that lowering (an atom's from the DFT code's built-in PBE atom)."}, "check_against_measurements": "This reaction counts as unchecked, as the check had too few cases like it. On 30 measured transition metals' bond enthalpies (nearly all to F, Cl or methyl, and none of them to Zr or Hf), ωB97M-V is off by a mean of 18 kJ/mol (4.8%), and passes the marks that were set beforehand.", "check_of_the_search": "Of 139 random reactions that were searched again, with 2.5 times the effort and other random starts, 0 of 263 species and 2 of 32 saddles came out over 4 kJ/mol lower. The largest fall in a barrier was 41 kJ/mol (13%). The reaction enthalpies moved by a mean of 0.1 kJ/mol (0.04%). That leaves out 1 whose repeat hadn't ended.", "products_less_reactants": {"enthalpy_at_298_K_kJ_per_mol": {"ωB97M-V": 183.4, "PBE0-D3(BJ)": 199.8, "r²SCAN-D4": 214.6, "ωB97M(2)": 208.4, "CCSD(T)": 205.2}, "agreement": "The 5 values agree on its sign. They span 31 kJ/mol, or 17% of ωB97M-V's.", "its_parts_kJ_per_mol": {"ωB97M-V electronic energy": 195.1, "spin–orbit shift": -2.3, "PBE0-D3(BJ) zero-point energy": -11.4, "heating to 298 K": 2.1}, "PBE0-D3(BJ)_entropy_at_298_K_J_per_mol_K": 175, "ωB97M-V_Gibbs_energy_at_1_bar_kJ_per_mol": {"298 K": 131, "500 K": 96, "700 K": 62}, "D3(BJ)_dispersion's_part_of_PBE0's_value_kJ_per_mol": 17.7}, "the_broken_bond_in_PBE0-D3(BJ)": {"ligand": "SMe", "distances_Å": {"Nb–S": 2.345}, "bond_order": 1.17, "relaxed_force_constant_N_per_m": 205, "ligand's_intrinsic_charge_e": -0.07, "ligand's_Bader_charge_e": -0.28, "electronic_energy_to_part_the_unrelaxed_fragments_kJ_per_mol": 289, "their_relaxation_afterwards_kJ_per_mol": {"the rest": -76, "the ligand": -1}}, "ceilings_on_the_rate": {"method": "A rough ceiling, as no path was searched: the equilibrium constant, times the rate at which the two products would rejoin if every collision of hard spheres 5 Å across did so, and at most kT/h. A barrier to rejoining, a change of spin or the need to line up makes the real rate lower, perhaps by powers of ten. It's the forward rate alone, in the high-pressure limit, so a small molecule at a reactor's pressure can be far slower, and a surface far faster. The rates aren't checked against measurements, and an error of 10 kJ/mol changes one 8-fold at 300 °C. The methods share their entropies, whose error can be tenfold too, and isn't in the spread.", "200 °C": {"log10_of_the_rate_per_s": {"ωB97M-V": -1.3, "PBE0-D3(BJ)": -3.1, "r²SCAN-D4": -4.8, "ωB97M(2)": -4.1, "CCSD(T)": -3.7}, "spread_across_methods_in_powers_of_ten": 3.4, "in_ωB97M-V": {"set_by": "the products' parting", "ΔH_kJ_per_mol": 182, "log10_of_the_prefactor_of_exp(−ΔH/RT)_per_s": 18.8}}, "300 °C": {"log10_of_the_rate_per_s": {"ωB97M-V": 2.2, "PBE0-D3(BJ)": 0.7, "r²SCAN-D4": -0.7, "ωB97M(2)": -0.1, "CCSD(T)": 0.2}, "spread_across_methods_in_powers_of_ten": 2.8, "in_ωB97M-V": {"set_by": "the products' parting", "ΔH_kJ_per_mol": 181, "log10_of_the_prefactor_of_exp(−ΔH/RT)_per_s": 18.6}}, "400 °C": {"log10_of_the_rate_per_s": {"ωB97M-V": 4.6, "PBE0-D3(BJ)": 3.3, "r²SCAN-D4": 2.2, "ωB97M(2)": 2.6, "CCSD(T)": 2.9}, "spread_across_methods_in_powers_of_ten": 2.4, "in_ωB97M-V": {"set_by": "the products' parting", "ΔH_kJ_per_mol": 180, "log10_of_the_prefactor_of_exp(−ΔH/RT)_per_s": 18.5}}}, "species": [{"species": "NbCl4(SMe)", "name": "tetrachloro(methanethiolato)niobium", "formula": "CH3Cl4NbS", "spin": "singlet", "starts_relaxed": {"by the learned potential": 24, "by DFT, until clearly higher": 2}, "in_PBE0-D3(BJ)": {"bonds_to_the_centre": [{"ligand": "Cl", "count": 2, "distances_Å": {"Nb–Cl": 2.309}, "bond_order": 0.95, "relaxed_force_constant_N_per_m": 211, "ligand's_intrinsic_charge_e": -0.31}, {"ligand": "Cl", "count": 2, "distances_Å": {"Nb–Cl": 2.272}, "bond_order": 1.0, "relaxed_force_constant_N_per_m": 233, "ligand's_intrinsic_charge_e": -0.27}, {"ligand": "SMe", "count": 1, "distances_Å": {"Nb–S": 2.345}, "bond_order": 1.17, "relaxed_force_constant_N_per_m": 205, "ligand's_intrinsic_charge_e": -0.07}], "angles_degrees": {"Cl–Nb–Cl": [92, 93, 121, 169], "Cl–Nb–S": [81, 88, 119]}, "centre's_charge_e": {"intrinsic": 1.21, "Bader": 2.32}, "dipole_moment_D": 2.23, "highest_filled_level_eV": -7.94, "orbital_gap_eV": 3.93, "zero_point_energy_kJ_per_mol": 117.8, "entropy_at_298_K_J_per_mol_K": 447, "strongest_harmonic_infrared_bands_[cm⁻¹,km/mol]": [[388, 18], [401, 186], [415, 124], [434, 126], [1457, 28]], "atoms_Å": "Nb 0.000 0.000 0.000; Cl 0.737 1.393 -1.687; Cl 0.903 1.322 1.613; Cl -1.141 -1.301 1.528; Cl 1.145 -1.775 -0.840; C -2.304 1.527 -2.141; S -2.192 0.408 -0.727; H -1.895 2.503 -1.891; H -1.783 1.114 -3.001; H -3.368 1.616 -2.360"}}, {"species": "NbCl4", "name": "niobium tetrachloride", "formula": "Cl4Nb", "spin": "doublet", "⟨S²⟩_in_ωB97M-V": 0.753, "starts_relaxed": {"by the learned potential": 16, "by DFT, until clearly higher": 5}, "in_PBE0-D3(BJ)": {"bonds_to_the_centre": [{"ligand": "Cl", "count": 4, "distances_Å": {"Nb–Cl": 2.266}, "bond_order": 1.05, "relaxed_force_constant_N_per_m": 267, "ligand's_intrinsic_charge_e": -0.29}], "angles_degrees": {"Cl–Nb–Cl": [106, 118]}, "centre's_charge_e": {"intrinsic": 1.18, "Bader": 2.12}, "centre's_intrinsic_spin_population": 0.91, "dipole_moment_D": 0.0, "highest_filled_level_eV": -6.36, "orbital_gap_eV": 2.58, "zero_point_energy_kJ_per_mol": 13.0, "entropy_at_298_K_J_per_mol_K": 378, "strongest_harmonic_infrared_bands_[cm⁻¹,km/mol]": [[109, 4], [415, 103], [442, 233]], "atoms_Å": "Nb 0.000 0.000 0.000; Cl 0.593 -2.025 -0.827; Cl -2.192 0.345 0.462; Cl 0.523 1.496 -1.620; Cl 1.076 0.185 1.986"}}, {"species": "SMe", "name": "methanethiyl radical", "formula": "CH3S", "smiles": "C[S]", "spin": "doublet", "⟨S²⟩_in_ωB97M-V": 0.753}], "run_times": ["search over shapes, conformers and spins, with the learned potential OrbMol-v2, 3 runs (5 to 10 atoms): 11 to 59 s each on 4 vCPUs (AMD EPYC, Intel Xeon).", "PBE0-D3(BJ) relaxations and vibrations, in the DFT code (10 atoms): 314 s on 8 vCPUs (AMD EPYC).", "single points in four functionals, with PBE0's charges and bond orders, in the DFT code (10 atoms): 131 s on 8 vCPUs (AMD EPYC).", "PBE0-D3(BJ) relaxations and vibrations, in the DFT code, 2 runs (5 atoms): 32 to 1,064 s each on 4 vCPUs (AMD EPYC).", "single points in four functionals, with PBE0's charges and bond orders, in the DFT code, 2 runs (5 atoms): 24 to 100 s each on 4 vCPUs (AMD EPYC).", "PBE0 single points without and with spin–orbit coupling, in the DFT code, 3 runs (5 to 10 atoms): 11 to 57 s each on 4 vCPUs (AMD EPYC).", "CCSD(T) in a triple-zeta basis, and MP2 in a quadruple-zeta one, in the DFT code (10 atoms): 146 s on 16 vCPUs (AMD EPYC).", "CCSD(T) in a triple-zeta basis, and MP2 in a quadruple-zeta one, in the DFT code (5 atoms): 465 s on 8 vCPUs (AMD EPYC).", "CCSD(T) in a triple-zeta basis, and MP2 in a quadruple-zeta one, in the DFT code (5 atoms): 15 s on 4 vCPUs (AMD EPYC).", "PBE0-D3(BJ) single points of the two unrelaxed fragments, in the DFT code (5 atoms): 21 s on 4 vCPUs (AMD EPYC)."]}